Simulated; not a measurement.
{"formula": "Tl2PbRuF8", "space_group": "P2/m", "property": "a calculation that gave no result", "of": {"calculation": "magnetocrystalline anisotropy", "settings": {"functional": "r2SCAN", "self-consistent": false}}, "method": {"name": "magnetocrystalline anisotropy, for the crystal as relaxed in r²SCAN", "program": "dft"}, "notes": ["The remaining notes are on the crystal's structure and ground state.", "The magnetic orders were compared without spin–orbit coupling, which is strong on Ru, and can change which is lowest.", "r²SCAN can choose the wrong magnetic order, or give one to a crystal that really has none."], "caution": "The crystal's structure or ground state is in some doubt; see the notes after the results.", "structure": {"cell": {"a": 4.4, "b": 7.603, "c": 6.395, "beta": 95.5}, "sites": [["Tl", "2i", 0, 0.2579, 0], ["Pb", "1g", 0.5, 0, 0.5], ["Ru", "1h", 0.5, 0.5, 0.5], ["F", "2m", 0.0147, 0, 0.2713], ["F", "2n", 0.1288, 0.5, 0.3313], ["F", "4o", 0.3996, 0.3037, 0.6819]], "relaxed_in": "r²SCAN", "starting_structure": "a calculated one from the Alexandria database"}, "ground_state": {"method": "r²SCAN", "program": "dft", "energy_above_hull_meV_per_atom": 82, "magnetic_order": "antiferromagnetic"}, "notes_on_the_results": {"notes": ["The anisotropy is not settled, since second variation couldn't be solved, and self-consistent runs alone aren't made for an order of so low a symmetry. The finest k-mesh has 36 points, with a smearing of 0.05 eV.", "The remaining notes are on the crystal's structure and ground state.", "The crystal's relaxation moved far from the starting structure.", "Without a U, the gap in r²SCAN of a compound with moments on an open d shell can be several times too narrow."]}, "run_times": {"this_calculation": ["r²SCAN single point with force-theorem magnetic anisotropy, stopped by an error (24 atoms, 36 k-points, spin-polarised): 2.9 min on 16 vCPUs (Intel Xeon).", "r²SCAN single point (24 atoms, 36 k-points, spin-polarised): 19 s on 16 vCPUs (Intel Xeon).", "pymatgen, Ewald sums of magnetic dipoles: 2 s on 4 vCPUs (AMD EPYC).", "Together these used 51 vCPU-minutes."]}}